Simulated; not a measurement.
{"formula": "Ba3Pd4As4", "space_group": "C2/m", "property": "orbital make-up of the electronic states", "method": {"name": "r²SCAN, with Löwdin's projections of the states", "program": "our DFT code", "known_error": "In our tests on 61 crystals, our DFT code and VASP agreed within 0.05 eV on a centre and 1 point on a share nine times in ten, but another choice of orbitals often changes a share by 10 to 60% of itself, and typically moves a centre by 0.1 eV, or by 0.3 for an early metal's d and 0.7 for a metal's p."}, "notes": ["Our DFT code projects the states on free atoms' orbitals, made orthogonal by Löwdin's method, and our own script averages over energy, so counts and shares are approximate.", "A shell's centre is the mean energy of the middle 80% of its filled states, over all its element's atoms, and its marks are the means around their 10% and 90% points. Its count includes its share of the bonds, so a formally empty shell has one too.", "Energies are from the Fermi level, and states are counted down to −12 eV, or −17 for Ba 5p, As 4s and As 4p. A shell may have gaps between its marks, so its centre is a mean and needn't be a level. Weight in a distant band can pull a mark far out, and the centre too.", "Densities of states are of both spins, and are converged to about 5%, except beside narrow peaks and in dips. Those at the Fermi level are averaged over about 0.1 eV, so beside a steep edge they take in its tail.", "The rest of the states lies in shells that aren't named, such as most elements' outer s, or in no orbital, as between the atoms. Most metals' empty p shells aren't projected on, so their neighbours' counts and shares take in part of that weight.", "The empty d shell of Ba is projected on for the shares, and not for the counts.", "The d shell of Ba is wide enough to take in part of the neighbours' states, so its weight at the Fermi level can be too high.", "These states are calculated without spin–orbit coupling, which would split Ba 5p."], "structure": {"cell": {"a": 25.554, "b": 4.463, "c": 4.639, "beta": 100.32}, "sites": [["Ba", "2a", 0, 0, 0], ["Ba", "4i", 0.3514, 0, 0.8533], ["Pd", "4i", 0.1, 0, 0.5946], ["Pd", "4i", 0.249, 0, 0.218], ["As", "4i", 0.2007, 0, 0.6842], ["As", "4i", 0.4485, 0, 0.4483]], "relaxed_in": "r²SCAN", "starting_structure": "a calculated one from the Alexandria database"}, "values": {"filled_shells": {"Ba 5p": {"electrons_per_atom": 6.0, "centre_eV": -13.34, "lower_mark_eV": -13.7, "upper_mark_eV": -12.2}, "Pd 4d": {"electrons_per_atom": 9.4, "centre_eV": -2.97, "lower_mark_eV": -4.5, "upper_mark_eV": -1.4}, "As 4s": {"electrons_per_atom": 1.7, "centre_eV": -10.94, "lower_mark_eV": -12.5, "upper_mark_eV": -6.5}, "As 4p": {"electrons_per_atom": 4.0, "centre_eV": -2.98, "lower_mark_eV": -5.3, "upper_mark_eV": -0.5}}, "states_at_the_fermi_level_per_eV_per_atom": 0.48, "mean_states_per_eV_per_atom_in_ranges_from_the_fermi_level": {"−1.5 to 0 eV": 0.61, "−0.3 to 0 eV": 0.54, "0 to 0.3 eV": 0.46, "0 to 1.5 eV": 0.32}, "shares_at_the_fermi_level_percent": {"As 4p": 41, "Pd 4d": 31, "Ba 5d": 19, "As 4s": 2, "the rest": 6}, "states_at_the_fermi_level_per_eV_per_atom_of_its_element": {"Ba 5d": 0.33, "Pd 4d": 0.42, "As 4s": 0.031, "As 4p": 0.54}}, "ground_state": {"method": "r²SCAN", "program": "our DFT code", "energy_above_hull_meV_per_atom": 14, "magnetic_order": "none"}, "notes_on_the_results": {"notes": ["Within 1.5 eV of the Fermi level the density of states, per eV and atom and averaged over about 0.1 eV, is highest (0.72) at −1.30 eV. Within 1.5 eV of the Fermi level it is lowest (0.23) at +1.05 eV.", "The remaining notes are on the crystal's structure and ground state.", "Another structure of this formula, one built by analogy with a form of Sr₃Pd₄As₄, in space group Pmmm, lies 14 meV per atom below the crystal."]}, "run_times": {"this_property": ["Our DFT code, r²SCAN single point with density of states, 2 runs (11 atoms, 8×8×8 k-mesh, 15×15×15 k-mesh for the density of states): 92 s to 2.0 min each on 16 vCPUs (AMD EPYC).", "Of these, the runs added for the analysis of the shells (methods run: r²SCAN) used 25 vCPU-minutes.", "Of these, the runs added for the analysis of the Fermi level (methods run: r²SCAN) used 31 vCPU-minutes.", "A calculation may also rest on runs that weren't added for it."]}}